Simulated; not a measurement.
{"formula": "PtCu2Ga2", "space_group": "C2/m", "property": "electric field gradients and quadrupole couplings", "method": {"name": "r²SCAN", "program": "dft", "known_error": "These runs use's own PAW data, which differ from the ground state's."}, "notes": ["The gradients are for atoms at rest. Vzz is the tensor's principal value of largest size. A coupling is the size of eQVzz/h, for the isotope's tabulated quadrupole moment Q (Stone, IAEA, INDC(NDS)-0833, 2021).", "Spin–orbit coupling is left out, which can move the gradients at and beside Pt. In our tests it moved some heavy elements' by next to nothing, and Bi's in Bi₂Se₃ by over half.", "We haven't compared a gradient at Pt with measurement, so the known error doesn't cover it."], "caution": "Some of these results are doubtful; see the notes after them.", "values": {"sites": {"Pt": {"Vzz_1e21_V_per_m2": -8.78, "asymmetry": 0.56, "Vzz_axis": "at 90° to its shortest bond (to Ga)"}, "Cu": {"Vzz_1e21_V_per_m2": -1.25, "asymmetry": 0.17, "isotope": "63Cu", "quadrupole_coupling_size_MHz": 6.67, "highest_NQR_line_MHz": 3.35}, "Ga": {"Vzz_1e21_V_per_m2": -5.36, "asymmetry": 0.87, "isotope": "69Ga", "quadrupole_coupling_size_MHz": 22.2, "highest_NQR_line_MHz": 12.4}}}, "structure": {"cell": {"a": 8.192, "b": 3.591, "c": 6.21, "beta": 132.27}, "sites": [["Pt", "2a", 0, 0, 0], ["Cu", "4i", 0.1942, 0, 0.5889], ["Ga", "4i", 0.4124, 0, 0.2183]], "relaxed_in": "r²SCAN", "starting_structure": "a calculated one from the Alexandria database"}, "ground_state": {"method": "r²SCAN", "program": "dft", "energy_above_hull_meV_per_atom": 71, "magnetic_order": "none"}, "notes_on_the_results": {"notes": ["By Löwdin's projections in the DFT code, Pt's d orbitals hold 9.07 electrons, and dxy + dx²−y² − (dxz + dyz)/2 − dz² is −0.05, with z along the axis of Vzz. These counts move charge from anions to cations, so they compare only between sites with like neighbours, and to about 0.03 electron. A positive imbalance makes Vzz more positive, but uneven p orbitals, which aren't counted, often outweigh it.", "The gradient at Pt is what is left of large parts that cancel.", "At Cu and Ga, a coarser mesh of k-points may change the gradient by up to a quarter, or by 0.04 × 10²¹ V/m² where it is small.", "Where the asymmetry is near 1, Vzz's sign and axis say little."]}, "run_times": {"this_property": ["r²SCAN single point with electric field gradients (5 atoms, 6,000 k-points): 79 s on 4 vCPUs (Intel Xeon).", "r²SCAN single point with electric field gradients on a coarser k-mesh as a check (5 atoms, 2,808 k-points): 33 s on 4 vCPUs (Intel Xeon).", "r²SCAN single point (5 atoms, 1,296 k-points): 35 s on 4 vCPUs (AMD EPYC).", "Together these used 9.8 vCPU-minutes."]}}